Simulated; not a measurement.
{"material": "amorphous Si₆₈Al₂₁B₁₁ oxide", "family": "silicate glasses and oxynitrides", "design": {"base": "Si", "second": "Al", "second_percent": 21, "third": "B", "third_percent": 11, "fourth": null, "fourth_percent": 0, "nitrogen": 0}, "nominal_atomic_percent": {"Al": 7.39, "B": 3.87, "O": 64.79, "Si": 23.94}, "method": "The learned potential PET-MAD-S 1.6 cooled 6 melts of about 100 atoms (starting temperature 3900 to 4500 K) at 110 to 120 K/ps, with its pressure corrected to DFT's, to 45% of their starting temperature, and then to 300 K in a few ps. r²SCAN+rVV10 then relaxed each glass's atoms and volume at 0 K. Springs kept the hot anions from pairing. So fast a quench leaves more disorder than a real glass has, and the composition may really crystallise or unmix. VASP then calculated the cells in r²SCAN+rVV10 at one k-point, without spin. A learned potential proposes how the ions follow a strain or a field, and directions in which it slides are pinned. That can leave one cell's modulus a fifth too high. The moduli are Voigt's averages, an upper bound. Neighbours are counted within 1.32 times the cation's usual distance to its three nearest anions, and their means are over the cations. The mean bond length averages each kind of bond's median. The formation energy is from the elements' crystals and molecules, with no correction. The electrons' responses are plain r²SCAN's. The spectrum is of independent electrons on a finer mesh, with the empty bands raised by HSE06's shift. Tauc's line is fitted where α is 30,000 to 200,000 per cm, and no gap is given where it ends well below the cells' lowest transitions. The index is at 633 nm, from ε∞ in a finite field, with that spectrum's dispersion.", "check_against_measurements": {"summary": "Against measurements on dense films and bulk glasses of oxides and oxynitrides, this method's mean error, and its root-mean-square error in a change, were: density 1% low and 5% (45 cases); Young's modulus 18% low and 21% (29 cases); index 1% high and 3% (34 cases); dielectric constant κ 3% low and 37% (76 cases); Tauc gap 13% low and 23% (31 cases, and 1 with no value). Over amorphous materials of all sorts, they were 1% high and 2% for 50 bond lengths, and 1% high and 13% for 53 coordination numbers. No formation energy or thermal conductivity was compared.", "properties": {"density": {"bar": "met", "least_change_taken_as_resolved": "12%"}, "Young's modulus": {"bar": "missed, with an error in a change of 21% (23% among films), against a bar of 11% and 64% for predicting no change", "least_change_taken_as_resolved": "26%"}, "refractive index": {"bar": "missed, with an error in a change of 4.1% among films, against a bar of 3.5% and 19% for predicting no change", "least_change_taken_as_resolved": "7%"}, "dielectric constant κ": {"bar": "missed, with an error in a change of 37% (45% among films), against a bar of 15% and 90% for predicting no change", "least_change_taken_as_resolved": "45%"}, "Tauc gap": {"bar": "missed, with an error in a change of 23%, against a bar of 9% and 39% for predicting no change", "least_change_taken_as_resolved": "26%"}, "mean bond length": {"bar": "missed, with an error in a change of 2.7% among films, against a bar of 2% and 22% for predicting no change", "least_change_taken_as_resolved": "4%"}, "mean coordination number": {"bar": "missed, with an error in a change of 13% (15% among films), against a bar of 10% and 69% for predicting no change", "least_change_taken_as_resolved": "17%"}}}, "density_g_per_cm3": {"mean": 2.273, "standard_error": 0.023, "cells": 6}, "youngs_modulus_gpa": {"mean": 64.195, "standard_error": 3.142, "cells": 6}, "refractive_index": {"mean": 1.492, "standard_error": 0.006, "cells": 4}, "static_dielectric_constant": {"mean": 4.302, "standard_error": 0.12, "cells": 4}, "tauc_gap_ev": {"mean": 7.013, "standard_error": 0.088, "cells": 4}, "mean_coordination": {"mean": 3.915, "standard_error": 0.015, "cells": 6}, "mean_bond_length_angstrom": {"mean": 1.629, "standard_error": 0.001, "cells": 6}, "formation_energy_ev_per_atom": {"mean": -2.943, "standard_error": 0.003, "cells": 6}, "neighbours": {"Al": {"O": {"number": 4.133, "median_distance_angstrom": 1.758}}, "B": {"O": {"number": 3.0, "median_distance_angstrom": 1.365}}, "O": {"Al": {"number": 0.477, "median_distance_angstrom": 1.758}, "B": {"number": 0.177, "median_distance_angstrom": 1.365}, "Si": {"number": 1.474, "median_distance_angstrom": 1.619}}, "Si": {"O": {"number": 3.993, "median_distance_angstrom": 1.619}}}, "spectrum": {"note": "Near and below the gap it includes the defect states that so fast a quench leaves.", "photon_energy_ev": [6.0, 6.5, 7.0, 7.5, 8.0, 8.5, 9.0, 9.5, 10.0], "epsilon_2": [0.0, 0.014, 0.034, 0.071, 0.155, 0.255, 0.466, 0.695, 1.042]}, "notes_on_the_results": {"remarks": ["HSE06's highest filled and lowest empty levels at Γ, which may be a defect's, lie 6.26, 5.69, 6.46, 6.18 eV apart in the cells. It puts the six levels on each side of the gap 1.15 eV further apart, on average, than r²SCAN does.", "Tauc's line is fitted to the cells' mean r²SCAN spectrum of independent electrons, raised by that much, where α is 30,000 to 200,000 cm⁻¹. α first reaches 10,000 cm⁻¹ at 7.15 eV and 100,000 cm⁻¹ at 8.90 eV.", "The cells' own indices are 1.507, 1.493, 1.490, 1.479, and those cells' mean density is 2.296 g/cm³."]}, "run_times": ["melt and quench on the learned potential PET-MAD-S 1.6 (with VASP's single points, to correct its pressure), 6 runs (97 to 102 atoms): 2,989 to 5,128 s each on 4 vCPUs (AMD EPYC, Intel Xeon).", "r²SCAN+rVV10 relaxation in VASP, 6 runs (97 to 102 atoms): 292 to 786 s each on 16 vCPUs (AMD EPYC).", "r²SCAN response to a field in VASP, 4 runs (97 to 102 atoms): 844 to 1,170 s each on 16 vCPUs (AMD EPYC).", "r²SCAN response to a field in VASP (again, by damped steps, as the Born charges had missed their sum rule), 3 runs (102 atoms): 1,080 to 2,063 s each on 16 vCPUs (AMD EPYC, Intel Xeon).", "r²SCAN+rVV10 force constants in VASP, 4 runs (97 to 102 atoms): 465 to 672 s each on 16 vCPUs (AMD EPYC, Intel Xeon).", "r²SCAN+rVV10 elastic constants in VASP, 6 runs (97 to 102 atoms): 614 to 998 s each on 16 vCPUs (AMD EPYC, Intel Xeon).", "HSE06 levels in VASP, 4 runs (97 to 102 atoms): 101 to 174 s each on 16 vCPUs (AMD EPYC).", "r²SCAN optical spectrum in VASP, 4 runs (97 to 102 atoms): 377 to 628 s each on 16 vCPUs (AMD EPYC, Intel Xeon)."]}